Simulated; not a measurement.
{"formula": "AlN", "space_group": "F-43m", "property": "the optical frequencies, with the atoms that move in each", "method": {"name": "lattice dynamics at Γ, starting from the crystal as relaxed in LAK", "program": "VASP 6.6.1", "run_in": "LAK", "as_run": ["VASP calculated the vibrations at Γ from displacements in LAK, for the relaxed crystal."], "in_general": "The harmonic frequencies at the zone centre of the primitive cell are calculated in the ground state's own method and magnetic order, for a metal or an insulator. They leave out the longitudinal shift, anharmonicity and the rest of the zone, so they can't show that a crystal is stable. Against 15 or more crystals' measurements, r²SCAN's and HSE06's highest frequency was typically 2 or 3% off, more if soft. Our DFT code gives the force constants, or VASP the forces on displaced atoms, from which our own scripts take them. The scripts impose the crystal's symmetry and the acoustic sum rule, and find the modes."}, "notes": ["VASP calculated the vibrations at Γ from displacements in LAK, for the relaxed crystal."], "structure": {"cell": {"a": 4.379}, "sites": [["Al", "4a", 0, 0, 0], ["N", "4c", 0.25, 0.25, 0.25]], "relaxed_in": "LAK", "starting_structure": "a calculated one from the Materials Cloud three-dimensional crystals database, as copied in the data set Massive Atomic Diversity"}, "values": {"lowest_optical_vibration_at_Γ_in_cm⁻¹": 667, "highest_vibration_at_Γ_without_the_longitudinal_shift_in_cm⁻¹": 667}, "notes_on_the_results": {"notes": ["Optical vibrations at Γ in cm⁻¹: 667 (×3). Its kinetic energy is 66% N and 34% Al. In a polar crystal these are the transverse frequencies.", "Each element's frequency in cm⁻¹, if one of its atoms moved in every primitive cell, all in step, with the other atoms held, as a root mean square over sites and directions: Al 390 and N 541. That leaves out the forces between an atom and its own copies, the nearest 3.1 Å away, so an atom that moved alone could be far faster. The root mean square of all the frequencies at Γ, with the three acoustic ones as zero, is 471 cm⁻¹."]}, "run_times": {"this_calculation": ["VASP, LAK forces in one displaced cell for Γ phonons, 2 runs (2 atoms, 432 k-points): 15 to 27 s each on 16 vCPUs."]}}